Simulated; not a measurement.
{"formula": "Mg(HSeO3)2", "space_group": "P2_1/c", "property": "band gap", "method": {"name": "HSE06, without phonons or spin–orbit coupling, but for the values that name the coupling", "program": "dft"}, "notes": ["Coordinates of k are in the reciprocal axes of the conventional cell."], "values": {"band_gap_eV": 5.95, "gap_type": "indirect", "valence_top_at": "zone-boundary point k = (0.5, 0.5, 0)", "conduction_bottom_at": "zone-boundary point k = (0.5, 0, 0)", "least_direct_gap_eV": 6.12, "least_direct_gap_at": "zone-boundary point k = (0.5, 0, 0)", "band_gap_with_spin_orbit_eV": 5.94}, "structure": {"cell": {"a": 5.575, "b": 5.26, "c": 10.551, "beta": 120.91}, "sites": [["Mg", "2a", 0, 0, 0], ["H", "4e", 0.2965, 0.0394, 0.5273], ["Se", "4e", 0.3226, 0.6825, 0.3349], ["O", "4e", 0.1747, 0.5751, 0.7203], ["O", "4e", 0.2572, 0.7474, 0.4714], ["O", "4e", 0.314, 0.2166, 0.5675]], "relaxed_in": "r²SCAN", "starting_structure": "a measured one from the Crystallography Open Database"}, "ground_state": {"method": "r²SCAN", "program": "dft", "energy_above_hull_meV_per_atom": 0, "band_gap_eV": 4.89, "magnetic_order": "none"}, "notes_on_the_results": {"notes": ["The gap with spin–orbit coupling is HSE06's, less the 0.01 eV that the coupling takes from the gap in r²SCAN on this structure."], "on_the_method": {"known_error": "In our tests on crystals other than halides to which it gave 4 to 6 eV, HSE06 missed 14 measured band gaps by 0.4 eV on average, nearly always too narrow, and 28 edges of absorption by as much, either way."}}, "run_times": {"this_property": ["HSE06 single point with band energies (22 atoms, 18 k-points, bands at 6 k-points): 18 s on 16 vCPUs (AMD EPYC).", "r²SCAN+SOC single point with band energies (22 atoms, 36 k-points, with a search for the band edges over many further k-points): 14 s on 16 vCPUs (AMD EPYC).", "Together these used 8.5 vCPU-minutes.", "Of these, the runs added for a study of the band edges with spin–orbit coupling (methods run: r²SCAN+SOC) used 3.7 vCPU-minutes.", "A calculation may also rest on runs that weren't added for it."]}}